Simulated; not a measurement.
{"formula": "CaAlO(BO3)", "space_group": "Ccc2", "property": "Seebeck coefficient against doping and temperature", "of": {"carriers": "electrons"}, "method": {"name": "Boltzmann equation at a constant relaxation time, on HSE06's bands with spin–orbit coupling, as our own script fitted them to its levels and r²SCAN's", "program": "The DFT code and BoltzTraP2 26.3.1"}, "notes": ["BoltzTraP2 interpolated the bands from 84 k-points that symmetry leaves distinct, and misses further points near the edges by about 1 meV.", "Each mass is that of one parabolic band with as many electrons and the same conductivity or Seebeck coefficient.", "The values without an axis are for grains of all orientations side by side.", "While one sign of carrier conducts, the coefficient depends on how the relaxation time changes with energy, and not on its length. The second set of values has scattering in proportion to the density of states, which in doped crystals missed measurements by more, nearly always falling short, and sometimes had the wrong sign.", "The highest power factor is sought among the dopings of 10¹⁷ to 10²¹ per cm³ that give the coefficient the carriers' own sign, and leave the Fermi level within 0.5 eV of the gap.", "Doping only moves the Fermi level in the static crystal's bands, which is crude at 10²¹ per cm³. Phonon drag and polarons are left out, and whether the crystal can be so doped or so heated isn't calculated.", "The remaining notes are on the crystal's structure and ground state.", "The gap in r²SCAN is typically 20 to 30% too narrow, by our tests."], "caution": "Some of these results are doubtful; see the notes after them.", "structure": {"cell": {"a": 8.259, "b": 15.232, "c": 5.751}, "sites": [["Ca", "8d", 0.1426, 0.093, 0], ["Al", "8d", 0.0136, 0.294, 0.2713], ["B", "8d", 0.2368, 0.39, 0.5342], ["O", "8d", 0.0316, 0.2332, 0.018], ["O", "8d", 0.131, 0.0579, 0.5632], ["O", "8d", 0.1511, 0.3671, 0.7316], ["O", "8d", 0.1881, 0.3611, 0.3169]], "relaxed_in": "r²SCAN", "starting_structure": "a measured one from the Crystallography Open Database"}, "values": {"net_doping_per_cm3": [1e+18, 1e+19, 1e+20, 1e+21], "seebeck_coefficient_microvolt_per_K": {"300 K": [-410, -219, -71, null], "600 K": [-500, -304, -129, null], "900 K": [-554, -357, -172, null]}, "seebeck_coefficient_with_scattering_by_density_of_states_microvolt_per_K": {"300 K": [-361, -176, -47, null], "600 K": [-452, -258, -92, null], "900 K": [-504, -308, -129, null]}, "seebeck_coefficient_by_axis_microvolt_per_K": {"a": {"300 K": [-410, -219, -71, null], "600 K": [-500, -304, -128, null], "900 K": [-553, -356, -170, null]}, "b": {"300 K": [-410, -219, -72, null], "600 K": [-501, -305, -130, null], "900 K": [-555, -358, -173, null]}, "c": {"300 K": [-410, -219, -71, null], "600 K": [-500, -304, -128, null], "900 K": [-553, -356, -171, null]}}, "conductivity_over_relaxation_time_1e18_per_ohm_m_s": {"300 K": [0.053, 0.53, 5.1, null], "600 K": [0.052, 0.52, 5.1, null], "900 K": [0.051, 0.51, 5.0, null]}, "conductivity_over_relaxation_time_by_axis_1e18_per_ohm_m_s": {"a": {"300 K": [0.051, 0.51, 4.9, null], "600 K": [0.05, 0.5, 4.8, null], "900 K": [0.049, 0.48, 4.7, null]}, "b": {"300 K": [0.056, 0.55, 5.4, null], "600 K": [0.055, 0.54, 5.3, null], "900 K": [0.054, 0.53, 5.3, null]}, "c": {"300 K": [0.053, 0.52, 5.1, null], "600 K": [0.051, 0.51, 5.0, null], "900 K": [0.05, 0.5, 4.9, null]}}, "fermi_level_above_the_conduction_band_bottom_eV": {"300 K": [-0.06, 0.01, 0.14, null], "600 K": [-0.17, -0.05, 0.13, null], "900 K": [-0.31, -0.12, 0.1, null]}, "conductivity_mass_in_electron_masses": {"300 K": [0.53, 0.53, 0.55, null], "600 K": [0.54, 0.54, 0.56, null], "900 K": [0.56, 0.56, 0.57, null]}, "seebeck_mass_in_electron_masses": {"300 K": [0.52, 0.52, 0.53, null], "600 K": [0.53, 0.53, 0.53, null], "900 K": [0.53, 0.53, 0.54, null]}, "highest_power_factor_over_relaxation_time_1e10_W_per_m_K2_s": {"300 K": 3.0, "600 K": 8.4, "900 K": 15}, "doping_at_that_power_factor_per_cm3": {"300 K": 3e+19, "600 K": 9e+19, "900 K": 2e+20}, "seebeck_coefficient_at_that_power_factor_microvolt_per_K": {"300 K": -130, "600 K": -136, "900 K": -135}, "gap_of_these_bands_eV": 6.58}, "ground_state": {"method": "r²SCAN", "program": "dft", "energy_above_hull_meV_per_atom": 10, "magnetic_order": "none"}, "notes_on_the_results": {"notes": ["The bands are r²SCAN's, corrected by a fit to HSE06's own levels at 36 k-points. Near the edges the fit misses a point that is left out of it by about 3 meV, on average.", "The bands have a gap of 6.58 eV, against a gap of 5.45 eV in r²SCAN with spin–orbit coupling.", "Within 0.3 eV of their bottom, the conduction bands have minima at Γ (one valley).", "A null Seebeck coefficient at one doping is where the Fermi level would lie over 0.5 eV beyond the gap, which wasn't calculated."], "on_the_method": {"known_error": "In our only tests with gaps over 1 eV in r²SCAN, on three oxides and TiCoSb, whose gaps reach 2.2 eV, it fell short of all 14 measured coefficients, typically by a third."}}, "run_times": {"this_property": ["r²SCAN+SOC single point with band energies, 5 runs (28 atoms, 24 k-points): from 23 s (bands at 3 k-points) to 2.2 min (bands at 57 k-points) on 16 vCPUs (AMD EPYC), summing to 4.9 min.", "Gaussian-process model of a hybrid's correction to the bands, 3 runs: 1 s each on 4 vCPUs (AMD EPYC), summing to 3 s.", "HSE06+SOC single point with band energies, 3 runs (28 atoms, 12 k-points, light settings): from 2.8 min (bands at 9 k-points) to 3.9 min (bands at 12 k-points) on 32 vCPUs (AMD EPYC), summing to 9.6 min.", "BoltzTraP2, band interpolation and Boltzmann transport (28 atoms, 42 bands, 84 irreducible k-points): 5 s on 4 vCPUs (AMD EPYC).", "BoltzTraP2, band interpolation and search for valleys (28 atoms, 42 bands, 84 irreducible k-points): 2 s on 4 vCPUs (AMD EPYC).", "Together these used 6.4 vCPU-hours."]}}